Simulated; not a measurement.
{"series": "Core levels after a step on bare Co(0001): MMe₃ dissociates at its bond to Me", "what_changes": "the central atom M", "about": "These values are gathered from the members' own records, and the series may have further members that aren't given here. A pair of members is compared in the methods that have both. The methods disagree on it if two put it in opposite orders, each by more than any stated margin, and it's otherwise too close to tell if one is within that margin. Signs are counted likewise. A percentage is null where the mean size is within the margin. Agreement between methods doesn't show that they're right.", "quantities": [{"quantity": "C 1s binding energy from the Fermi level, in eV", "methods_and_checks": ["Plane-wave PAW DFT in VASP 6.6.1, as the difference of total energies with and without a core hole, corrected on a surface for the hole's periodic images. Each functional takes the same structure, which r²SCAN+rVV10 in our DFT code relaxed, mostly from a learned potential's proposal. Each element's binding energies are tied to one measured line, so the functionals' agreement on their size shows little, and it's their changes between members that test them. The runs have a frozen core, and on our test molecules r²SCAN's 2p shifts of Al, Si, P and S were on average 6 to 7% larger than all-electron PySCF's, by up to 0.6 eV, and some metals' were off by as large a share or more. A small shift whose initial- and final-state parts nearly cancel can be off by a larger one. A member with unlike atoms of an element gives the sort that its note names. Unless the quantity names an element, that atom can be of another element from one member to the next, as the one that binds comes first. Outside metals each face has its own zero, its vacuum level, so a change of binding energy between faces includes that of their potentials, and spectra wouldn't show it as it stands. Members can differ in their site and coverage, and their own records have the known errors."], "members": [{"member": "Al (monomer)", "note": "1s of C in CH3, bonded to 3 H, and to 3 Co of the surface; its own record has a doubt; its sort is unchecked against measurements", "r²SCAN": 283.72, "RPBE": 283.86, "PBEsol": 283.91}, {"member": "Ga", "note": "1s of C in CH3, bonded to 3 H, and to 3 Co of the surface; its sort is unchecked against measurements", "r²SCAN": 283.77, "RPBE": 283.89, "PBEsol": 283.93}, {"member": "In", "note": "1s of C in CH3, bonded to 3 H, and to 3 Co of the surface; its sort is unchecked against measurements", "r²SCAN": 283.74, "RPBE": 283.86, "PBEsol": 283.91}], "agreement": {"margin": 0.1, "all methods": {"on_each_member's_sign": {"agree": 3, "disagree": 0}, "on_each_pair's_order": {"agree": 0, "disagree": 0, "too_close_to_tell": 3}}, "RPBE against r²SCAN": {"on_each_member's_sign": {"agree": 3, "disagree": 0}, "on_each_pair's_order": {"agree": 0, "disagree": 0, "too_close_to_tell": 3}, "mean_difference": 0.127, "mean_absolute_difference_as_percent_of_the_mean_size": 0.0, "mean_absolute_difference_in_changes_between_members_as_percent_of_their_mean_size": null}, "PBEsol against r²SCAN": {"on_each_member's_sign": {"agree": 3, "disagree": 0}, "on_each_pair's_order": {"agree": 0, "disagree": 0, "too_close_to_tell": 3}, "mean_difference": 0.173, "mean_absolute_difference_as_percent_of_the_mean_size": 0.1, "mean_absolute_difference_in_changes_between_members_as_percent_of_their_mean_size": null}}}, {"quantity": "shift from the substrate's own line, of a surface atom that the species has changed, in eV", "methods_and_checks": ["Plane-wave PAW DFT in VASP 6.6.1, as the difference of total energies with and without a core hole, corrected on a surface for the hole's periodic images. Each functional takes the same structure, which r²SCAN+rVV10 in our DFT code relaxed, mostly from a learned potential's proposal. Each element's binding energies are tied to one measured line, so the functionals' agreement on their size shows little, and it's their changes between members that test them. The runs have a frozen core, and on our test molecules r²SCAN's 2p shifts of Al, Si, P and S were on average 6 to 7% larger than all-electron PySCF's, by up to 0.6 eV, and some metals' were off by as large a share or more. A small shift whose initial- and final-state parts nearly cancel can be off by a larger one. A member with unlike atoms of an element gives the sort that its note names. Unless the quantity names an element, that atom can be of another element from one member to the next, as the one that binds comes first. Outside metals each face has its own zero, its vacuum level, so a change of binding energy between faces includes that of their potentials, and spectra wouldn't show it as it stands. Members can differ in their site and coverage, and their own records have the known errors."], "members": [{"member": "Al (monomer)", "note": "2p3/2 of surface Co bonded to 9 Co, and to C of the species; its own record has a doubt; its sort is unchecked against measurements", "r²SCAN": -0.07, "RPBE": -0.15, "PBEsol": -0.16}, {"member": "Ga", "note": "2p3/2 of surface Co bonded to 9 Co, and to C of the species; its own record has a doubt; its sort is unchecked against measurements", "r²SCAN": -0.06, "RPBE": -0.13, "PBEsol": -0.15}, {"member": "In", "note": "2p3/2 of surface Co bonded to 9 Co, and to C of the species; its own record has a doubt; its sort is unchecked against measurements", "r²SCAN": -0.06, "RPBE": -0.13, "PBEsol": -0.14}], "agreement": {"margin": 0.1, "all methods": {"on_each_member's_sign": {"agree": 0, "disagree": 0, "too_close_to_tell": 3}, "on_each_pair's_order": {"agree": 0, "disagree": 0, "too_close_to_tell": 3}}, "RPBE against r²SCAN": {"on_each_member's_sign": {"agree": 0, "disagree": 0, "too_close_to_tell": 3}, "on_each_pair's_order": {"agree": 0, "disagree": 0, "too_close_to_tell": 3}, "mean_difference": -0.0733, "mean_absolute_difference_as_percent_of_the_mean_size": null, "mean_absolute_difference_in_changes_between_members_as_percent_of_their_mean_size": null}, "PBEsol against r²SCAN": {"on_each_member's_sign": {"agree": 0, "disagree": 0, "too_close_to_tell": 3}, "on_each_pair's_order": {"agree": 0, "disagree": 0, "too_close_to_tell": 3}, "mean_difference": -0.0867, "mean_absolute_difference_as_percent_of_the_mean_size": null, "mean_absolute_difference_in_changes_between_members_as_percent_of_their_mean_size": null}}}]}